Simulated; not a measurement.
{"fragment": "Ta(cyclo[CCHCHCHCH])Cp", "formula": "TaC10H9", "abbreviations": {"Cp": "cyclopentadienyl, C5H5"}, "face": "TaSi₂(10-12)", "about": "Part of a network of reactions for the thermal atomic layer deposition of TaSi2 on itself. The slab was cut from the crystal at rev-vdW-DF2's lattice (a = 4.800, c = 6.586 Å), and is 7.6 Å thick, with its lowest 52% of atoms held and Si outermost. In rev-vdW-DF2 it had the lowest surface energy of 24 endings of 6 low-index faces that aren't polar, each in its smallest cell, at chemical potentials midway between those of the film's equilibria with its two neighbouring solids. In rev-vdW-DF2's tests of this slab with Cl, CO and an adatom, a finer k-mesh than the energies' moved an energy of adsorption by up to 0.009 eV (0.6%), a wider cell (where the site was the same) by 0.01 eV (0.7%), and more held layers by 0.06 eV (3.8%), where the percentages are of those energies' mean size.", "method": "Plane-wave PAW DFT. rev-vdW-DF2 made the structures and vibrations, from starts that learned potentials proposed, and r²SCAN+rVV10, optB88-vdW and RPBE are single points on those structures. optB88-vdW is close kin to rev-vdW-DF2, so their agreement shows little, and RPBE has no dispersion, so it binds large fragments too weakly. A star marks what is adsorbed. Each fragment is alone in its cell on a clean face, where a film that grows is crowded and rough. Energies are electronic, with no zero-point energy unless they say so. The slab is Ta36Si80, with its lowest 60 atoms held, in a cell of 2.04 nm² by 25 Å, with a dipole correction. Its k-mesh is 2×2 shifted for structures and 2×2 shifted for energies, which are extrapolated from a Gaussian smearing of 0.2 eV. Each energy had a search for lower electronic states. rev-vdW-DF2's also tested for a magnet, and the other methods have spin only where it found one. Free molecules and solids were relaxed in rev-vdW-DF2 too, in cells and meshes of their own, and each method has one cutoff for them and the slab. Atoms count as bonded within 1.22 times the sum of their covalent radii plus 0.1 Å, and hollows of different stacking aren't told apart. Wavenumbers are with the slab held still, so by the reduced mass the stretch of a bond to one of its atoms is too low, by up to about half where that atom is much the lighter.", "search": "The learned potential PET-MAD relaxed 112 starts, which were made by docking it at random sites. It then tried 96 changes to the lowest. Another learned potential relaxed 144 more starts. DFT relaxed 2 of the proposed structures.", "known_errors": ["Against 9 binding energies of H, O and small molecules on Ru, Rh and Ir, derived from measurements, the mean absolute error was 0.33 eV (29% of the mean size) in rev-vdW-DF2, 0.49 (43%) in r²SCAN+rVV10, 0.33 (29%) in optB88-vdW and 0.29 (25%) in RPBE. In rev-vdW-DF2, all of them were too strong. RPBE's error is mostly that of NH₃ and two alkanes, which it binds too weakly or not at all. In rev-vdW-DF2, 7 differences between them of over 0.2 eV (0.61 on average) were 25% off, and 100% had the right sign. So rev-vdW-DF2 missed our pass mark (0.2 eV and 25%, with differences under 50% off and 85% right in sign). Trends between faces are barely tested. No measured case had a halogen, a precursor or a large ligand, or was on Mo or a compound.", "In all 26 whole reactions that were checked against tabulated enthalpies (of metal halides, carbonyls and RuO₄), all four methods put the way from the gaseous precursor to the film too far uphill, by a mean 1.6 to 1.9 eV a molecule (47% to 57% of the mean size). Their spread doesn't show this error, and how it's shared among the steps is unknown.", "A random 75 early fragments were searched again, about three times as hard and from another seed. In rev-vdW-DF2 that found a state over 0.1 eV lower (3% of a mean formation energy) in 6 of them, by at most 0.8 eV. The larger ones among them had had about 50 to 65 starts on PET-MAD, where later ones have 112."], "first_starts_that_became_something_else_on_PET-MAD": {"Ta([CH]1[CH][CH][C]([CH]2[CH][CH][CH][CH]2)[CH]1)*": 7, "Ta(cyclo[CCHCHCHCH])2* + H*": 1, "TaH(cyclo[CCHCHCHCH])2*": 1, "Ta(CHCHCHCHC)(Cp)*": 1, "others": 1}, "formation_energy_eV": {"reaction": "Ta(solid) + 10 CH4(g) → Ta(cyclo[CCHCHCHCH])(Cp)* + 15.5 H2(g)", "rev-vdW-DF2": 9.31, "r²SCAN+rVV10": 10.44, "optB88-vdW": 9.34, "RPBE": 12.09, "range": "2.78 eV, 27% of their mean size (1.13 eV without RPBE)", "signs": "agree"}, "in_rev-vdW-DF2": {"bonded": "Ta to 4 Si and 2 Ta; C to 1 Si and 1 Ta; C to 1 Ta; C to 1 Si", "bonds_to_the_slab_Å": {"Ta1–Si(s)": [2.53, 2.67, 2.68, 2.91], "Ta1–Ta(s)": [3.04, 3.44], "C12–Si(s)": [2.33], "C12–Ta(s)": [2.44], "C13–Ta(s)": [2.59], "C19–Si(s)": [1.93]}, "own_bonds_Å": {"Ta1–C2": 2.44, "Ta1–C4": 2.44, "C2–C4": 1.42, "Ta1–C6": 2.44, "C4–C6": 1.43, "Ta1–C8": 2.4, "C6–C8": 1.42, "Ta1–C10": 2.41, "C2–C10": 1.42, "C8–C10": 1.43, "Ta1–C12": 2.23, "C12–C13": 1.43, "C13–C15": 1.44, "C15–C17": 1.37, "C12–C19": 1.52, "C17–C19": 1.46}, "bader_charge_e": -0.28, "bader_charges_e": {"Ta1": 1.33, "C2": -0.11, "C4": -0.15, "C6": -0.14, "C8": -0.17, "C10": -0.15, "C12": -0.57, "C13": -0.17, "C15": -0.04, "C17": -0.05, "C19": -0.58}, "work_function_eV": {"clean": 4.95, "with_it": 4.24}, "d_band_centre_of_the_bonded_atoms_when_clean_eV": 0.62, "largest_move_of_a_slab_atom_Å": 0.36, "poses_and_their_eV_above_it_on_the_structures_mesh": [["Ta to 4 Si and 2 Ta; C to 1 Si and 1 Ta; C to 1 Ta; C to 1 Si", 0.0], ["Ta to 2 Si and 1 Ta; C to 1 Si and 1 Ta", 0.18]], "structure_Å": "Ta1 0.00 0.00 1.09; C2 -0.32 -0.33 3.49; H3 -0.97 -1.11 3.87; C4 1.07 -0.46 3.23; H5 1.67 -1.36 3.37; C6 1.56 0.80 2.79; H7 2.60 1.05 2.60; C8 0.46 1.70 2.72; H9 0.51 2.76 2.46; C10 -0.71 1.00 3.16; H11 -1.71 1.42 3.27; C12 -1.46 -1.66 1.40; C13 -2.81 -1.56 1.89; H14 -3.37 -0.63 1.94; C15 -3.15 -2.75 2.62; H16 -4.12 -2.93 3.10; C17 -2.10 -3.63 2.60; H18 -2.08 -4.62 3.04; C19 -1.02 -3.06 1.80; H20 0.03 -3.24 2.06; Si(s) -0.26 -0.27 -1.56; Ta(s) 0.51 2.32 -0.81; Ta(s) -2.66 -1.25 -0.68; Si(s) 1.55 -1.82 -0.56; Si(s) 2.32 0.58 -0.10; Si(s) -1.91 1.27 0.02; Si(s) -1.20 -3.43 -0.09"}, "notes_on_the_results": {"doubts": ["It has a ring that lies on the slab, and holds its Ta by only one carbon, so it's well on the way to splitting."]}, "run_times": ["a search for a fragment's poses with the learned potential PET-MAD (136 atoms): 1,530 s on 16 vCPUs (Intel Xeon).", "relaxations with a learned potential, and not DFT (136 atoms): 20 s on one shared H100.", "rev-vdW-DF2 relaxation of a slab, 3 runs (116 to 136 atoms): 125 to 898 s each on 16 vCPUs (AMD EPYC, Intel Xeon).", "rev-vdW-DF2 single point on a slab, with a search for lower electronic states, 3 runs (116 to 136 atoms): 76 to 564 s each on 16 vCPUs (AMD EPYC, Intel Xeon).", "r²SCAN+rVV10 single point on a slab, with a search for lower electronic states, 2 runs (116 to 136 atoms): 294 to 307 s each on 16 vCPUs (AMD EPYC, Intel Xeon).", "optB88-vdW single point on a slab, with a search for lower electronic states, 2 runs (116 to 136 atoms): 67 to 179 s each on 16 vCPUs (AMD EPYC, Intel Xeon).", "RPBE single point on a slab, with a search for lower electronic states, 2 runs (116 to 136 atoms): 66 to 74 s each on 16 vCPUs (AMD EPYC, Intel Xeon).", "rev-vdW-DF2 force constants of an adsorbate by finite differences in the DFT code, 4 runs (136 atoms): 1,077 to 2,305 s each on 16 vCPUs (AMD EPYC, Intel Xeon)."]}